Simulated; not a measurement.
{"formula": "Ba7Nb3O15", "space_group": "P1", "property": "relaxed structure and formation energy", "method": {"name": "r²SCAN", "program": "dft", "known_error": "On oxides and halides in our tests, it missed measured formation enthalpies by 0.07 eV per atom and volumes by 1% on average. Its competing phases and elements may have used any of our builds. Put on one zero, their energies agreed within 0.13 meV per atom in nine of ten, but about one magnetic run in fifty ended in another state."}, "notes": ["DFT took every step of the relaxation. No distortion of lower symmetry was looked for, except any that an order of spins or orbitals brings, so the crystal may be unstable against one.", "The hull is built from a list of measured and predicted phases of these elements, in the same method. Most of those were relaxed by a learned potential and then loosely by DFT, which in a few left the potential's cell as it was.", "In our tests the cohesive energies of 22 transition metals missed by 0.4 eV per atom on average, and a compound carries its elements' errors in proportion.", "A label such as Ba1 counts that element's sites, in the structure's order.", "The formation energy is relative to bcc Ba, bcc Nb and O₂ molecules.", "Our list of phases has no other structure of this formula, so none was compared.", "Where the moments lie on non-metals, the gap in r²SCAN can be far narrower than a hybrid functional's.", "r²SCAN can choose the wrong magnetic order, or give one to a crystal that really has none."], "caution": "Some of these results are doubtful; see the notes after them.", "structure": {"cell": {"a": 8.987, "b": 10.663, "c": 10.738, "alpha": 79.07, "beta": 63.9, "gamma": 64.6}, "sites": [["Ba", "1a", 0, 0, 0], ["Ba", "1a", -0.0061, 0.9224, 0.6448], ["Ba", "1a", 0.0995, 0.124, 0.2633], ["Ba", "1a", 0.1675, 0.3265, 0.835], ["Ba", "1a", 0.1804, 0.474, 0.1773], ["Ba", "1a", 0.3098, 0.5252, 0.4304], ["Ba", "1a", 0.4077, 0.7284, 0.0633], ["Ba", "1a", 0.4175, 0.9207, 0.6449], ["Ba", "1a", 0.515, 0.1332, 0.2737], ["Ba", "1a", 0.6437, 0.1739, 0.5265], ["Ba", "1a", 0.6579, 0.3199, 0.8681], ["Ba", "1a", 0.7372, 0.5119, 0.4432], ["Ba", "1a", 0.822, 0.6483, 0.7046], ["Ba", "1a", 0.8401, 0.7231, 0.054], ["Nb", "1a", 0.0919, 0.2233, 0.5716], ["Nb", "1a", 0.3157, 0.6141, 0.7525], ["Nb", "1a", 0.4338, 0.8236, 0.3511], ["Nb", "1a", 0.5085, 0.0332, 0.9501], ["Nb", "1a", 0.7314, 0.4246, 0.1328], ["Nb", "1a", 0.9431, 0.8243, 0.3522], ["O", "1a", 0.0545, 0.7586, 0.1591], ["O", "1a", 0.0704, 0.0913, 0.7311], ["O", "1a", 0.1409, 0.5768, 0.7048], ["O", "1a", 0.1515, 0.8246, 0.3567], ["O", "1a", 0.1614, 0.2972, 0.3822], ["O", "1a", 0.1377, 0.7887, 0.8294], ["O", "1a", 0.2693, 0.0048, 0.4432], ["O", "1a", 0.2915, 0.0185, 0.9771], ["O", "1a", 0.293, 0.5013, 0.9078], ["O", "1a", 0.3316, 0.1895, 0.5641], ["O", "1a", 0.3813, 0.2019, 0.0794], ["O", "1a", 0.3588, 0.7329, 0.5355], ["O", "1a", 0.4529, 0.9158, 0.1682], ["O", "1a", 0.4394, 0.4448, 0.6252], ["O", "1a", 0.4964, 0.4508, 0.1368], ["O", "1a", 0.5329, 0.1472, 0.7958], ["O", "1a", 0.5395, 0.6443, 0.2601], ["O", "1a", 0.536, 0.6278, 0.7181], ["O", "1a", 0.6429, 0.8229, 0.3479], ["O", "1a", 0.6884, 0.8589, 0.8747], ["O", "1a", 0.6594, 0.3518, 0.3224], ["O", "1a", 0.6792, 0.0709, 1.0033], ["O", "1a", 0.7525, 0.5566, 0.9732], ["O", "1a", 0.7711, 0.8898, 0.5436], ["O", "1a", 0.8507, 0.0158, 0.2854], ["O", "1a", 0.879, 0.2661, 0.0233], ["O", "1a", 0.9118, 0.4613, 0.1614], ["O", "1a", 0.9026, 0.1962, 0.5471], ["O", "1a", 0.9502, 0.3817, 0.6817], ["O", "1a", 0.9706, 0.6329, 0.4172]], "relaxed_in": "r²SCAN", "before_relaxation": {"source": "a guess, made by putting other elements into another crystal's structure, and relaxing or resizing it with learned potentials", "space_group": "P1", "cell": {"a": 9.056, "b": 10.605, "c": 10.618, "alpha": 79.59, "beta": 64.78, "gamma": 64.98}, "sites": [["Ba", "1a", 0, 0, 0], ["Ba", "1a", 0.0095, 0.9114, 0.6493], ["Ba", "1a", 0.1028, 0.1137, 0.2652], ["Ba", "1a", 0.1657, 0.325, 0.8464], ["Ba", "1a", 0.1778, 0.4677, 0.1772], ["Ba", "1a", 0.3093, 0.5244, 0.4443], ["Ba", "1a", 0.4004, 0.7316, 0.0572], ["Ba", "1a", 0.4233, 0.9168, 0.6632], ["Ba", "1a", 0.5158, 0.1344, 0.2618], ["Ba", "1a", 0.6456, 0.1769, 0.5294], ["Ba", "1a", 0.6595, 0.3198, 0.8608], ["Ba", "1a", 0.7373, 0.5156, 0.4473], ["Ba", "1a", 0.8218, 0.6466, 0.7091], ["Ba", "1a", 0.8325, 0.7317, 0.0449], ["Nb", "1a", 0.1011, 0.2169, 0.5742], ["Nb", "1a", 0.3247, 0.6032, 0.7478], ["Nb", "1a", 0.4394, 0.8205, 0.3538], ["Nb", "1a", 0.5001, 0.0419, 0.9588], ["Nb", "1a", 0.7223, 0.4292, 0.1344], ["Nb", "1a", 0.9386, 0.822, 0.354], ["O", "1a", 0.0414, 0.7551, 0.1615], ["O", "1a", 0.0853, 0.0874, 0.7347], ["O", "1a", 0.1189, 0.6027, 0.7215], ["O", "1a", 0.1451, 0.8264, 0.3554], ["O", "1a", 0.1597, 0.2943, 0.3861], ["O", "1a", 0.1763, 0.7902, 0.8263], ["O", "1a", 0.2748, 0.0015, 0.448], ["O", "1a", 0.2885, 0.0133, 0.9774], ["O", "1a", 0.3072, 0.4914, 0.9069], ["O", "1a", 0.3372, 0.1908, 0.5648], ["O", "1a", 0.3433, 0.202, 0.0885], ["O", "1a", 0.3599, 0.727, 0.5336], ["O", "1a", 0.4507, 0.9162, 0.1738], ["O", "1a", 0.4745, 0.4424, 0.6189], ["O", "1a", 0.492, 0.4426, 0.1401], ["O", "1a", 0.523, 0.1545, 0.8009], ["O", "1a", 0.5337, 0.6426, 0.2597], ["O", "1a", 0.5416, 0.6297, 0.7168], ["O", "1a", 0.6472, 0.8148, 0.3523], ["O", "1a", 0.6497, 0.8556, 0.8802], ["O", "1a", 0.6633, 0.3515, 0.3222], ["O", "1a", 0.6995, 0.0414, 0.9948], ["O", "1a", 0.7335, 0.5584, 0.9742], ["O", "1a", 0.7753, 0.8886, 0.5455], ["O", "1a", 0.8445, 0.0138, 0.2863], ["O", "1a", 0.8726, 0.2708, 0.0228], ["O", "1a", 0.9025, 0.4735, 0.1553], ["O", "1a", 0.912, 0.1831, 0.5554], ["O", "1a", 0.9593, 0.3754, 0.6856], ["O", "1a", 0.9739, 0.6295, 0.4205]]}}, "values": {"formation_energy_eV_per_atom": -3.047, "energy_above_hull_meV_per_atom": 24, "cohesive_energy_eV_per_atom": 6.09, "band_gap_eV": 0.97, "gap_is_direct": false, "least_direct_gap_eV": 1.04, "density_g_per_cm3": 5.89, "volume_Å3_per_atom": 16.7, "magnetic_order": "ferromagnetic", "kind_of_order_is_decided_in_this_method": false, "net_moment_μB_per_formula_unit": 1.0, "dimensions_of_bonding": 3, "is_polar": true, "nearest_neighbours_Å": {"Nb–O": 1.85, "Ba–O": 2.54}, "neighbours": {"Ba1, Ba5, Ba10 and Ba13": "7 O at 2.54 to 2.80 Å", "Ba2": "10 O (8 at 2.61 to 3.02 and 2 at 3.38 to 3.55 Å) and 1 Nb at 3.54 Å [1 more O at 3.77 Å]", "Ba3": "11 O (8 at 2.77 to 3.06 and 3 at 3.45 to 3.65 Å) and 3 Nb (1 at 3.61, 1 at 3.63 and 1 at 3.64 Å)", "Ba4 and Ba11": "11 O at 2.73 to 3.48 Å [1 more O at 3.64 to 3.66 Å]", "Ba6 and Ba14": "10 O (8 at 2.63 to 3.00 and 2 at 3.39 to 3.55 Å) [more O from 3.67 Å]", "Ba7": "9 O (8 at 2.66 to 3.14 and 1 at 3.59 Å) and 3 Nb (1 at 3.52, 1 at 3.56 and 1 at 3.59 Å) [1 more O at 3.86 Å]", "Ba8": "9 O at 2.67 to 3.45 Å and 1 Nb at 3.43 Å [1 more O at 3.83 Å]", "Ba9": "10 O at 2.68 to 3.39 Å [1 more O at 3.84 Å]", "Ba12": "11 O at 2.76 to 3.58 Å and 3 Nb (1 at 3.58 and 2 at 3.65 Å)", "Nb1, Nb2, Nb3, Nb4 and Nb5": "6 O (5 at 1.85 to 2.06 and 1 at 2.38 to 2.51 Å) [NbO₆ octahedron, uneven bonds, angles 66 to 104°]", "Nb6": "6 O (5 at 1.90 to 1.98 and 1 at 2.73 Å) [NbO₅ square pyramid]", "O1, O11, O14, O24, O25 and O30": "1 Nb at 1.97 to 2.06 Å and 4 Ba at 2.66 to 3.09 Å", "O2, O3, O9, O16, O22, O26 and O29": "1 Nb at 1.85 to 2.06 Å and 4 Ba (3 at 2.58 to 2.94 and 1 at 3.26 to 3.65 Å)", "O4, O7, O12, O13 and O17": "2 Nb (1 at 1.90 to 1.99 and 1 at 2.38 to 2.51 Å) and 4 Ba at 2.69 to 3.10 Å", "O5, O18, O21, O23, O27 and O28": "1 Nb at 1.91 to 2.00 Å and 5 Ba (3 at 2.54 to 2.91 and 2 at 3.24 to 3.59 Å)", "O6": "1 Nb at 1.89 Å and 4 Ba at 2.67 to 3.13 Å", "O8": "1 Nb at 1.91 Å and 5 Ba at 2.61 to 3.45 Å", "O10 and O15": "1 Nb at 1.99 Å and 5 Ba (4 at 2.58 to 2.96 and 1 at 3.39 to 3.55 Å)", "O19": "2 Nb at 1.86 and 2.73 Å and 4 Ba at 2.99 to 3.13 Å", "O20": "1 Nb at 1.89 Å and 4 Ba (2 at 2.67 to 2.69 and 2 at 3.02 to 3.14 Å)"}, "shortest_distances_of_other_pairs_Å": {"Ba–Ba": 3.54}, "lowest_mixture_of_other_formulas": [{"formula": "Ba4Nb2O9", "space_group": "P6_3/m", "share_of_atoms": 0.45, "formation_energy_eV_per_atom": -3.145, "structure_is_from": "the Materials Project"}, {"formula": "Ba5Nb2O9(O2)", "space_group": "C2/c", "share_of_atoms": 0.36, "formation_energy_eV_per_atom": -2.972, "structure_is_from": "the Materials Project"}, {"formula": "Ba6Nb2O11", "space_group": "P1", "share_of_atoms": 0.19, "formation_energy_eV_per_atom": -3.081, "structure_is_by_analogy": true}], "energy_above_that_mixture_meV_per_atom": 24}, "notes_on_the_results": {"notes": ["Another state ties with parallel spins, which are shown by convention.", "The lowest orders that were compared lie within 1 meV per magnetic atom of each other, so in this method the crystal would order only below about 10 K, if at all, unless other pairs of spins couple more strongly.", "Through its 7 to 11 O, each Ba shares faces with 5 to 8 Ba and 0 to 4 Nb, edges with 1 to 3 Ba and 1 to 2 Nb, and corners with 2 to 10 Ba and 0 to 5 Nb. Through its 6 O, each Nb shares faces with 0 to 8 Ba, edges with 0 to 12 Ba, and corners with 0 to 6 Ba and 1 to 6 Nb (Nb–O–Nb 168 to 178°).", "Started from a learned potential's guess instead, DFT ends with 8 of the 50 atoms over 0.15 Å from the places that are given, by up to 0.63 Å for O. That is 18 meV lower for all 50 atoms together, though on another k-mesh.", "The relaxed crystal is itself among the listed phases, one built by analogy with a form of Ba₅Ca₂Nb₃O₁₅.", "The magnetic order is undecided, since the lowest states are too close to rank with confidence.", "The band gap is indirect, from the zone-boundary point k = (0, 0.5, 0) to the zone-boundary point k = (0.5, 0, 0.5). Both edges of the gap belong to the minority spin. The least direct gap within one spin lies at a point near k = (0.39, −0.03, 0.69). Here k is in the reciprocal axes of the conventional cell."]}, "run_times": {"relaxation_and_ground_state": ["The learned potential PET-MAD, first guess at the structure, which DFT may not use (50 atoms): 32 s on 4 vCPUs (AMD EPYC).", "r²SCAN single point, 38 runs: from 32 s (50 atoms, 3×3×3 k-mesh, light settings) to 6.5 min (100 atoms, 36 k-points, spin-polarised) on 16 vCPUs (AMD EPYC), summing to 72 min.", "r²SCAN relaxation, 3 runs (50 atoms, spin-polarised): from 3.7 min (36 k-points, 8 steps) to 17 min (72 k-points, 17 steps) on 16 vCPUs (AMD EPYC), summing to 26 min.", "r²SCAN single point, 55 runs (spin-polarised, light settings): from 1.8 min (50 atoms, 3×3×3 k-mesh) to 8.2 min (100 atoms, 12 k-points) on 16 vCPUs (AMD EPYC), summing to 3.4 h.", "r²SCAN single point with band energies, 3 runs (50 atoms, 72 k-points, spin-polarised): from 2.8 min (bands at 15 k-points) to 6.8 min (bands at 127 k-points) on 16 vCPUs (AMD EPYC), summing to 14 min.", "Together these used 84 vCPU-hours."]}}